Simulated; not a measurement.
{"formula": "Sc2O3", "space_group": "Pnma", "property": "infrared spectrum", "method": {"name": "r²SCAN, from the harmonic vibrations at Γ and the Born charges", "program": "dft", "known_error": "In our tests of r²SCAN on 200 measured infrared and Raman lines of 41 crystals, half of the frequencies were within 1.6% and nine in ten within 7%, soft ones worst, but no intensity was compared with a measurement."}, "notes": ["By symmetry, the optical modes are 10Ag + 5B1g + 10B2g + 5B3g, seen in Raman spectra alone; 9B1u + 4B2u + 9B3u, seen in infrared spectra alone; and 5Au, seen in neither.", "The lines are at their harmonic, transverse frequencies. Stability away from Γ wasn't calculated. Intensities are areas, averaged over directions and for a mole of the formula as it's written. A relative one has the largest as 100, and is null where symmetry forbids the line. Brackets give the direction of the field that is absorbed. Only the main shares of the kinetic energy are given. A line with no motion named may still stretch bonds.", "The remaining notes are on the crystal's structure and ground state.", "The gap in r²SCAN is typically 20 to 30% too narrow, by our tests."], "caution": "The crystal's structure or ground state is in some doubt; see the notes after the results.", "structure": {"cell": {"a": 5.613, "b": 3.049, "c": 12.067}, "sites": [["Sc", "4c", 0.1781, 0.25, 0.1984], ["Sc", "4c", 0.2605, 0.25, 0.951], ["O", "4c", 0.026, 0.25, 0.3948], ["O", "4c", 0.1353, 0.25, 0.7797], ["O", "4c", 0.3647, 0.25, 0.5646]], "relaxed_in": "r²SCAN", "starting_structure": "a calculated one from the Materials Cloud three-dimensional crystals database, as copied in the data set Massive Atomic Diversity"}, "values": {"infrared_active_lines": 22, "strongest_line_cm-1": 347, "its_intensity_km_per_mol": 1844, "total_intensity_km_per_mol": 5589, "highest_polar_longitudinal_frequency_cm-1": 716, "lines": [{"frequency_cm-1": 94, "symmetry": "Au", "relative_intensity": null, "raman_active": false, "kinetic_energy": "Sc 71%, O 29%"}, {"frequency_cm-1": 97, "symmetry": "Ag", "relative_intensity": null, "raman_active": true, "kinetic_energy": "Sc 83%, O 17%"}, {"frequency_cm-1": 101, "symmetry": "B1g", "relative_intensity": null, "raman_active": true, "kinetic_energy": "Sc 80%, O 20%"}, {"frequency_cm-1": 112, "symmetry": "B3g", "relative_intensity": null, "raman_active": true, "kinetic_energy": "Sc 89%"}, {"frequency_cm-1": 127, "symmetry": "B3u (∥ a)", "relative_intensity": 7, "raman_active": false, "kinetic_energy": "Sc 65%, O 35%"}, {"frequency_cm-1": 130, "symmetry": "Au", "relative_intensity": null, "raman_active": false, "kinetic_energy": "Sc 79%, O 21%"}, {"frequency_cm-1": 137, "symmetry": "B1u (∥ c)", "relative_intensity": 4, "raman_active": false, "kinetic_energy": "Sc 59%, O 41%"}, {"frequency_cm-1": 164, "symmetry": "B2u (∥ b)", "relative_intensity": 7, "raman_active": false, "kinetic_energy": "Sc 81%, O 19%"}, {"frequency_cm-1": 165, "symmetry": "B2g", "relative_intensity": null, "raman_active": true, "kinetic_energy": "Sc 64%, O 36%"}, {"frequency_cm-1": 171, "symmetry": "B1u (∥ c)", "relative_intensity": 33, "raman_active": false, "kinetic_energy": "O 62%, Sc 38%"}, {"frequency_cm-1": 179, "symmetry": "Ag", "relative_intensity": null, "raman_active": true, "kinetic_energy": "Sc 72%, O 28%"}, {"frequency_cm-1": 218, "symmetry": "B2g", "relative_intensity": null, "raman_active": true, "kinetic_energy": "Sc 66%, O 34%"}, {"frequency_cm-1": 221, "symmetry": "B3u (∥ a)", "relative_intensity": 0, "raman_active": false, "kinetic_energy": "Sc 78%, O 22%"}, {"frequency_cm-1": 222, "symmetry": "B3g", "relative_intensity": null, "raman_active": true, "kinetic_energy": "Sc 89%"}, {"frequency_cm-1": 226, "symmetry": "Ag", "relative_intensity": null, "raman_active": true, "kinetic_energy": "Sc 81%, O 19%"}, {"frequency_cm-1": 228, "symmetry": "B1g", "relative_intensity": null, "raman_active": true, "kinetic_energy": "Sc 92%"}, {"frequency_cm-1": 275, "symmetry": "B3u (∥ a)", "relative_intensity": 23, "raman_active": false, "kinetic_energy": "Sc 63%, O 37%"}, {"frequency_cm-1": 289, "symmetry": "B1u (∥ c)", "relative_intensity": 13, "raman_active": false, "kinetic_energy": "Sc 59%, O 41%", "motion": "stretches Sc–O"}, {"frequency_cm-1": 305, "symmetry": "Au", "relative_intensity": null, "raman_active": false, "kinetic_energy": "O 70%, Sc 30%", "motion": "stretches Sc–O"}, {"frequency_cm-1": 314, "symmetry": "Ag", "relative_intensity": null, "raman_active": true, "kinetic_energy": "O 73%, Sc 27%"}, {"frequency_cm-1": 314, "symmetry": "B2u (∥ b)", "relative_intensity": 0, "raman_active": false, "kinetic_energy": "O 85%", "motion": "stretches Sc–O"}, {"frequency_cm-1": 316, "symmetry": "B2g", "relative_intensity": null, "raman_active": true, "kinetic_energy": "O 56%, Sc 44%"}, {"frequency_cm-1": 334, "symmetry": "B3u (∥ a)", "relative_intensity": 49, "raman_active": false, "kinetic_energy": "O 51%, Sc 49%", "motion": "stretches Sc–O"}, {"frequency_cm-1": 338, "symmetry": "B1g", "relative_intensity": null, "raman_active": true, "kinetic_energy": "O 79%, Sc 21%", "motion": "stretches Sc–O"}, {"frequency_cm-1": 339, "symmetry": "B2g", "relative_intensity": null, "raman_active": true, "kinetic_energy": "Sc 91%"}, {"frequency_cm-1": 345, "symmetry": "B3g", "relative_intensity": null, "raman_active": true, "kinetic_energy": "O 88%", "motion": "stretches Sc–O"}, {"frequency_cm-1": 347, "symmetry": "B2u (∥ b)", "relative_intensity": 100, "raman_active": false, "kinetic_energy": "O 69%, Sc 31%", "motion": "stretches Sc–O"}, {"frequency_cm-1": 347, "symmetry": "B1u (∥ c)", "relative_intensity": 0, "raman_active": false, "kinetic_energy": "O 81%, Sc 19%", "motion": "stretches Sc–O"}, {"frequency_cm-1": 357, "symmetry": "Ag", "relative_intensity": null, "raman_active": true, "kinetic_energy": "O 79%, Sc 21%", "motion": "stretches Sc–O"}, {"frequency_cm-1": 362, "symmetry": "B3u (∥ a)", "relative_intensity": 0, "raman_active": false, "kinetic_energy": "O 79%, Sc 21%"}, {"frequency_cm-1": 375, "symmetry": "B3u (∥ a)", "relative_intensity": 6, "raman_active": false, "kinetic_energy": "O 75%, Sc 25%"}, {"frequency_cm-1": 379, "symmetry": "Au", "relative_intensity": null, "raman_active": false, "kinetic_energy": "O 89%", "motion": "stretches Sc–O"}, {"frequency_cm-1": 382, "symmetry": "B2g", "relative_intensity": null, "raman_active": true, "kinetic_energy": "Sc 67%, O 33%"}, {"frequency_cm-1": 386, "symmetry": "B1g", "relative_intensity": null, "raman_active": true, "kinetic_energy": "O 99%", "motion": "stretches Sc–O"}, {"frequency_cm-1": 387, "symmetry": "B1u (∥ c)", "relative_intensity": 45, "raman_active": false, "kinetic_energy": "O 58%, Sc 42%", "motion": "stretches Sc–O"}, {"frequency_cm-1": 401, "symmetry": "B3g", "relative_intensity": null, "raman_active": true, "kinetic_energy": "O 99%", "motion": "stretches Sc–O"}, {"frequency_cm-1": 412, "symmetry": "B1u (∥ c)", "relative_intensity": 0, "raman_active": false, "kinetic_energy": "Sc 90%"}, {"frequency_cm-1": 415, "symmetry": "B2g", "relative_intensity": null, "raman_active": true, "kinetic_energy": "O 93%", "motion": "stretches Sc–O"}, {"frequency_cm-1": 421, "symmetry": "Ag", "relative_intensity": null, "raman_active": true, "kinetic_energy": "Sc 66%, O 34%"}, {"frequency_cm-1": 426, "symmetry": "Ag", "relative_intensity": null, "raman_active": true, "kinetic_energy": "O 73%, Sc 27%"}, {"frequency_cm-1": 460, "symmetry": "B3u (∥ a)", "relative_intensity": 0, "raman_active": false, "kinetic_energy": "O 97%", "motion": "stretches Sc–O"}, {"frequency_cm-1": 461, "symmetry": "Au", "relative_intensity": null, "raman_active": false, "kinetic_energy": "O 90%"}, {"frequency_cm-1": 469, "symmetry": "B3g", "relative_intensity": null, "raman_active": true, "kinetic_energy": "O 92%"}, {"frequency_cm-1": 469, "symmetry": "B2u (∥ b)", "relative_intensity": 8, "raman_active": false, "kinetic_energy": "O 92%"}, {"frequency_cm-1": 476, "symmetry": "B1g", "relative_intensity": null, "raman_active": true, "kinetic_energy": "O 93%"}, {"frequency_cm-1": 477, "symmetry": "Ag", "relative_intensity": null, "raman_active": true, "kinetic_energy": "O 87%"}, {"frequency_cm-1": 505, "symmetry": "B2g", "relative_intensity": null, "raman_active": true, "kinetic_energy": "O 98%"}, {"frequency_cm-1": 525, "symmetry": "B1u (∥ c)", "relative_intensity": 0, "raman_active": false, "kinetic_energy": "O 86%"}, {"frequency_cm-1": 543, "symmetry": "B2g", "relative_intensity": null, "raman_active": true, "kinetic_energy": "O 69%, Sc 31%"}, {"frequency_cm-1": 569, "symmetry": "Ag", "relative_intensity": null, "raman_active": true, "kinetic_energy": "O 97%", "motion": "stretches Sc–O"}, {"frequency_cm-1": 604, "symmetry": "B1u (∥ c)", "relative_intensity": 0, "raman_active": false, "kinetic_energy": "O 93%", "motion": "stretches Sc–O"}, {"frequency_cm-1": 621, "symmetry": "Ag", "relative_intensity": null, "raman_active": true, "kinetic_energy": "O 93%", "motion": "stretches Sc–O"}, {"frequency_cm-1": 631, "symmetry": "B2g", "relative_intensity": null, "raman_active": true, "kinetic_energy": "O 88%", "motion": "stretches Sc–O"}, {"frequency_cm-1": 648, "symmetry": "B3u (∥ a)", "relative_intensity": 2, "raman_active": false, "kinetic_energy": "O 98%", "motion": "stretches Sc–O"}, {"frequency_cm-1": 665, "symmetry": "B3u (∥ a)", "relative_intensity": 3, "raman_active": false, "kinetic_energy": "O 70%, Sc 30%", "motion": "stretches Sc–O"}, {"frequency_cm-1": 679, "symmetry": "B1u (∥ c)", "relative_intensity": 0, "raman_active": false, "kinetic_energy": "O 93%", "motion": "stretches Sc–O"}, {"frequency_cm-1": 681, "symmetry": "B2g", "relative_intensity": null, "raman_active": true, "kinetic_energy": "O 84%, Sc 16%", "motion": "stretches Sc–O"}]}, "ground_state": {"method": "r²SCAN", "program": "dft", "energy_above_hull_meV_per_atom": 151, "magnetic_order": "none"}, "notes_on_the_results": {"notes": ["The Born charges, as means over directions and each element's atoms, are 3.85 for Sc and −2.56 for O.", "The remaining notes are on the crystal's structure and ground state.", "The crystal lies 151 meV per atom above another structure of this formula, a measured one (COD 4501808) in space group Ia-3."]}, "run_times": {"this_property": ["r²SCAN DFPT Γ-point phonons, permittivity and Born charges with their ground state (20 atoms, 80 k-points, further k-points of its own for the field's response): 54 s on 16 vCPUs (AMD EPYC)."]}}